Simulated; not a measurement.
{"formula": "MnAuAl2", "space_group": "P4/mmm", "property": "Bader charges", "method": {"name": "r²SCAN, with Bader's analysis of the density", "program": "our DFT code", "known_error": "In our tests on over 100 crystals, our DFT code's and VASP's mean charges of an element differed by 0.01 e in the median, and by about 0.3 e at most, in perchlorates, where our DFT code's match a calculation with all the electrons."}, "notes": ["A Bader charge is not an oxidation state: in a salt it's usually smaller, and in an alloy it also counts how the atoms share the space.", "Our own script averages the atoms' charges, and gives any maximum of the density on a bond between two like atoms of a non-metal or metalloid to those atoms.", "Electrons between the atoms, as in an electride, count as an atom's unless the density has a maximum there.", "The values leave out spin–orbit coupling.", "The remaining notes are on the crystal's structure and ground state.", "r²SCAN can give a metal moments that are too large, or that the real one lacks, and can choose the wrong order."], "structure": {"cell": {"a": 4.01, "c": 3.718}, "sites": [["Mn", "1a", 0, 0, 0], ["Au", "1c", 0.5, 0.5, 0], ["Al", "2e", 0, 0.5, 0.5]], "relaxed_in": "r²SCAN", "starting_structure": "a calculated one from the Alexandria database"}, "values": {"mean_charges_e": {"Mn": 0.14, "Au": -2.47, "Al": 1.17}, "mean_basin_volumes_Å3": {"Mn": 13.7, "Au": 26.6, "Al": 9.7}}, "ground_state": {"method": "r²SCAN", "program": "our DFT code", "energy_above_hull_meV_per_atom": 68, "magnetic_order": "ferromagnetic"}, "run_times": {"this_property": ["Our DFT code, r²SCAN single point with Bader charges (4 atoms, 3,456 k-points, spin-polarised): 57 s on 4 vCPUs (AMD EPYC)."]}}